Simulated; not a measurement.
{"material": "amorphous Si₀.₉Sn₀.₁O₂ on monolayer MoSe₂", "family": "amorphous insulators on monolayer channels", "design": {"channel": "MoSe2", "host": "Si", "guest": "Sn", "share": 0.1, "nitrogen": 0}, "what": "one periodic stack of amorphous Si₀.₉Sn₀.₁O₂ and monolayer MoSe₂, with two interfaces", "formula": "Mo12Sn5H8O96Se24Si41", "method": "A stack is periodic, with one perfect trigonal prismatic sheet of 12 formula units between the two faces of a film of the insulator. The film was melted and quenched alone by the learned potential PET-MAD, with every mass set to 25 u, and four hydrogens on each face, which extra anions balance (two H₂O in an oxide). Restraints kept it within 21 Å, the anions apart, and each hydrogen on an anion near its face. That potential, with D3's dispersion, laid the sheet on the film and set the stack's height. Then r²SCAN+rVV10 relaxed its atoms for up to about eight steps at Γ, and r²SCAN at one other k-point lined up the sheet and the film's middle by the potentials at their atoms. The insulator's edges are medians over 6 cells of the glass alone, which PET-MAD quenched and r²SCAN relaxed. They are from PBE0 with 1/ε∞ of exact exchange, in one snapshot of PET-MAD's zero-point and 300 K vibrations. The sheet is cut from the 2H crystal, as r²SCAN+rVV10 relaxes that. Its edges are the free sheet's in HSE06, each moved as spin–orbit coupling moves r²SCAN's. The code is our DFT code, but for the crystal, the spin–orbit shifts and the glass's ε∞, which are VASP's.", "check_against_measurements": {"summary": "This method failed its check, against 20 barriers for holes by photoemission on MoS₂ and WS₂ of one or more layers. A change of insulator was 1.31 eV off (root mean square), where 0.5 was allowed and predicting no change gives 1.28. The values were 1.0 eV off, and the worst, one each of TiO₂ and ZnO, 2.5 eV. Three changes of channel on silica were 0.95 eV off, against 0.57. Six conduction edges by internal photoemission were from 0.4 eV too low to 1.4 eV too high. These figures are from before hydrogen was tethered to the anions in the melt. The channel's gap, which the barrier for electrons subtracts, is unchecked, as are the density, the permittivity and the bonds.", "properties": {}}, "caveats": ["The barriers rest on the dipoles of the film's faces, which the potential and the assumed amount of hydrogen set, and the standard errors leave that out. The potential feels no long-range field, and nothing keeps a film unpolarised. So a stack's barriers are for the film's middle, between faces whose own can differ by 2 eV. An insulator that is grown on a sheet may meet it quite differently, and its screening of the sheet's gap isn't included.", "A stack has a gap if r²SCAN gives it over 0.3 eV at its one k-point. The others are averaged in, and the mean is unsound if they are the majority.", "By our own rule, a cell is partly crystallised if its cations' strongest Bragg peak is over half a perfect crystal's. Glassy ones have 0.15 to 0.4 of it, and some lie between.", "The hybrid's gaps of these glasses can miss those of real films by about 2 eV either way. Silica's is 9.9 eV against a measured 8.9 (Afanas'ev and Stesmans, 2000).", "The quick quench leaves defects in some films, such as molecules of water, or silicon with under four anions."], "this_stack": {"electron_barrier_ev": null, "hole_barrier_ev": null, "r2scan_gap_at_one_k_point_ev": 0.216}, "mean_of_all_stacks": {"electron_barrier_ev": null, "hole_barrier_ev": null, "percent_with_a_gap": 43.75}, "partly_crystallised": false, "strongest_bragg_peak_of_the_cations": 0.209, "closest_pair_across_without_hydrogen": {"atoms": "Se–O", "angstrom": 2.99}, "hydrogens_on_no_anion": 0, "oxygens_with_two_or_more_hydrogens": 0, "silicons_with_under_four_anions": 0, "quench_ps": 13.8, "structure_from_learned_potential": {"lattice_angstrom": [[11.46, 0.0, 0.0], [-5.73, 9.924, 0.0], [0.0, 0.0, 29.338]], "sites_fractional": [["Mo", 0.1682, 0.645, 0.0512], ["Se", 0.8352, 0.3117, 0.9942], ["Se", 0.8341, 0.3133, 0.107], ["Mo", 0.3355, 0.9786, 0.0506], ["Se", 0.0022, 0.6459, 0.9935], ["Se", 0.0009, 0.6452, 0.1069], ["Mo", 0.1685, 0.1452, 0.0499], ["Se", 0.8352, 0.8119, 0.9938], ["Se", 0.8351, 0.8117, 0.1068], ["Mo", 0.3348, 0.4775, 0.0509], ["Se", 0.001, 0.1452, 0.9941], ["Se", 0.003, 0.1451, 0.1073], ["Mo", 0.5016, 0.8122, 0.0508], ["Se", 0.1666, 0.4763, 0.996], ["Se", 0.1676, 0.4773, 0.1075], ["Mo", 0.5031, 0.3125, 0.0491], ["Se", 0.1689, 0.9782, 0.9943], ["Se", 0.1685, 0.9791, 0.1066], ["Mo", 0.6688, 0.6453, 0.05], ["Se", 0.3349, 0.3128, 0.9934], ["Se", 0.337, 0.3101, 0.105], ["Mo", 0.8351, 0.979, 0.0508], ["Se", 0.5005, 0.6446, 0.9944], ["Se", 0.5023, 0.6451, 0.107], ["Mo", 0.6681, 0.1459, 0.0507], ["Se", 0.3346, 0.8109, 0.9944], ["Se", 0.3352, 0.8126, 0.1073], ["Mo", 0.8354, 0.4793, 0.0498], ["Se", 0.5019, 0.1443, 0.9936], ["Se", 0.5013, 0.1467, 0.1065], ["Mo", 0.0018, 0.8117, 0.0502], ["Se", 0.6704, 0.4809, 0.9928], ["Se", 0.6682, 0.4785, 0.106], ["Mo", 0.0004, 0.3105, 0.0514], ["Se", 0.6684, 0.9795, 0.9949], ["Se", 0.6681, 0.9793, 0.1072], ["O", 0.0892, 0.8665, 0.8862], ["Si", 0.3153, 0.1267, 0.5473], ["O", 0.4894, 0.9473, 0.4681], ["O", 0.9356, 0.8223, 0.5824], ["O", 0.161, 0.1184, 0.4356], ["O", 0.2167, 0.7501, 0.3047], ["O", 0.7184, 0.5047, 0.7871], ["O", 0.9195, 0.7276, 0.8213], ["O", 0.1567, 0.5272, 0.4883], ["O", 0.1974, 0.5593, 0.9009], ["O", 0.3254, 0.6283, 0.6964], ["O", 0.8749, 0.2065, 0.2915], ["O", 0.3209, 0.5001, 0.5559], ["O", 0.1859, 0.3159, 0.3712], ["Si", 0.0254, 0.9735, 0.6843], ["Si", 0.4798, 0.9998, 0.6841], ["O", 0.4128, 0.9142, 0.6379], ["O", 0.1301, 0.1133, 0.6589], ["O", 0.0661, 0.3204, 0.2299], ["O", 0.146, 0.4535, 0.8193], ["Si", 0.714, 0.2648, 0.6633], ["O", 0.5167, 0.3104, 0.7438], ["Si", 0.7287, 0.8629, 0.8622], ["Si", 0.0966, 0.1254, 0.7681], ["Sn", 0.1019, 0.932, 0.4529], ["O", 0.4051, 0.0839, 0.6981], ["Si", 0.3029, 0.5498, 0.5042], ["O", 0.0076, 0.8293, 0.6659], ["O", 0.1273, 0.5983, 0.4052], ["O", 0.1792, 0.1509, 0.8152], ["O", 0.3736, 0.2955, 0.6727], ["O", 0.9509, 0.1066, 0.7797], ["O", 0.8852, 0.2697, 0.8144], ["O", 0.8137, 0.613, 0.4061], ["Si", 0.0012, 0.4202, 0.799], ["Si", 0.9961, 0.9273, 0.5409], ["Si", 0.878, 0.808, 0.6341], ["Si", 0.3182, 0.8953, 0.5948], ["Si", 0.0594, 0.9906, 0.2716], ["O", 0.7958, 0.2789, 0.6171], ["O", 0.1262, 0.1214, 0.2377], ["O", 0.9469, 0.516, 0.819], ["O", 0.2283, 0.5865, 0.6151], ["Si", 0.6472, 0.1944, 0.3939], ["O", 0.356, 0.5718, 0.3478], ["O", 0.8139, 0.3721, 0.6998], ["Si", 0.0532, 0.4918, 0.4453], ["Sn", 0.2657, 0.6789, 0.3585], ["Si", 0.3726, 0.4024, 0.5339], ["O", 0.489, 0.1046, 0.4053], ["O", 0.9557, 0.0403, 0.5518], ["Si", 0.7756, 0.4712, 0.4311], ["Sn", 0.8214, 0.0762, 0.5259], ["O", 0.1113, 0.0506, 0.3218], ["Si", 0.5868, 0.4682, 0.7576], ["O", 0.7558, 0.0069, 0.8415], ["O", 0.5905, 0.762, 0.6962], ["O", 0.7129, 0.3561, 0.3908], ["O", 0.097, 0.8723, 0.2628], ["O", 0.1917, 0.1202, 0.9044], ["O", 0.4602, 0.1967, 0.5189], ["Si", 0.7901, 0.1007, 0.3305], ["O", 0.6284, 0.8253, 0.906], ["O", 0.034, 0.5762, 0.6647], ["O", 0.0081, 0.605, 0.2537], ["Si", 0.7599, 0.8334, 0.2979], ["O", 0.166, 0.0072, 0.5248], ["Si", 0.4711, 0.2467, 0.6933], ["Si", 0.1879, 0.2846, 0.2383], ["Si", 0.1566, 0.1968, 0.866], ["O", 0.2872, 0.2506, 0.5551], ["Si", 0.3065, 0.5407, 0.6505], ["O", 0.873, 0.2645, 0.5354], ["O", 0.3861, 0.8742, 0.5497], ["O", 0.8706, 0.8755, 0.8758], ["O", 0.9368, 0.6161, 0.7403], ["Si", 0.501, 0.6373, 0.8098], ["O", 0.49, 0.5016, 0.7888], ["O", 0.0285, 0.448, 0.7447], ["O", 0.4012, 0.8478, 0.3857], ["O", 0.736, 0.1723, 0.4331], ["O", 0.402, 0.6021, 0.8534], ["Si", 0.4842, 0.8635, 0.5128], ["O", 0.9799, 0.5063, 0.5785], ["O", 0.6404, 0.1078, 0.679], ["O", 0.418, 0.7061, 0.4979], ["O", 0.251, 0.3565, 0.8771], ["O", 0.7242, 0.9449, 0.3178], ["Si", 0.0992, 0.6077, 0.6142], ["O", 0.0042, 0.3372, 0.4299], ["O", 0.945, 0.8428, 0.4936], ["Si", 0.8881, 0.7342, 0.3695], ["O", 0.2606, 0.3572, 0.2862], ["O", 0.1221, 0.47, 0.3177], ["O", 0.4507, 0.708, 0.7739], ["Si", 0.2459, 0.49, 0.8625], ["O", 0.9759, 0.7034, 0.3328], ["O", 0.0591, 0.991, 0.7381], ["O", 0.8966, 0.9192, 0.2678], ["O", 0.3388, 0.4377, 0.4818], ["O", 0.5301, 0.4444, 0.5381], ["O", 0.2714, 0.6035, 0.219], ["Sn", 0.0856, 0.1213, 0.3776], ["O", 0.0035, 0.1719, 0.8671], ["O", 0.8898, 0.0855, 0.4637], ["Sn", 0.1015, 0.5004, 0.2525], ["O", 0.4585, 0.5664, 0.6396], ["Si", 0.2215, 0.2615, 0.681], ["Si", 0.8444, 0.36, 0.5696], ["O", 0.301, 0.3492, 0.1991], ["O", 0.6116, 0.5482, 0.7095], ["Si", 0.9239, 0.7648, 0.8762], ["Si", 0.9563, 0.5064, 0.7112], ["O", 0.9125, 0.4911, 0.456], ["O", 0.8961, 0.1246, 0.3764], ["Si", 0.5963, 0.6389, 0.6703], ["O", 0.5932, 0.2984, 0.6563], ["O", 0.1846, 0.2529, 0.7347], ["Si", 0.8819, 0.1861, 0.4283], ["Si", 0.5934, 0.3547, 0.5189], ["O", 0.2062, 0.3803, 0.6579], ["Si", 0.8803, 0.5947, 0.7928], ["O", 0.4593, 0.8899, 0.7218], ["O", 0.322, 0.0403, 0.5897], ["Si", 0.2356, 0.4244, 0.3312], ["O", 0.7262, 0.6835, 0.6371], ["Si", 0.457, 0.7483, 0.7215], ["O", 0.2512, 0.9036, 0.4402], ["Si", 0.4032, 0.9484, 0.4246], ["O", 0.7173, 0.3711, 0.5497], ["O", 0.6808, 0.1385, 0.3477], ["O", 0.6527, 0.7428, 0.825], ["O", 0.6555, 0.4132, 0.4687], ["O", 0.8801, 0.9378, 0.6597], ["Si", 0.8951, 0.1372, 0.8263], ["O", 0.8552, 0.6472, 0.9112], ["O", 0.6372, 0.9285, 0.5331], ["Si", 0.0734, 0.7352, 0.2888], ["O", 0.9867, 0.8772, 0.3956], ["O", 0.1658, 0.7666, 0.5993], ["O", 0.6398, 0.7247, 0.2662], ["O", 0.7803, 0.7573, 0.3408], ["H", 0.3145, 0.6976, 0.2273], ["H", 0.3431, 0.4459, 0.1967], ["H", 0.9289, 0.2044, 0.2664], ["H", 0.6459, 0.747, 0.2343], ["H", 0.5378, 0.7532, 0.9002], ["H", 0.136, 0.8185, 0.8925], ["H", 0.1581, 0.0236, 0.8981], ["H", 0.1024, 0.5286, 0.9017]]}, "structure_after_r2scan": {"lattice_angstrom": [[11.46, 0.0, 0.0], [-5.73, 9.924, 0.0], [0.0, 0.0, 29.338]], "sites_fractional": [["Mo", 0.2432, 0.6323, 0.0562], ["Se", 0.9101, 0.2988, 0.9995], ["Se", 0.9089, 0.2992, 0.113], ["Mo", 0.4097, 0.9657, 0.056], ["Se", 0.0763, 0.6327, 0.9996], ["Se", 0.0763, 0.6308, 0.1131], ["Mo", 0.243, 0.1325, 0.056], ["Se", 0.9099, 0.7994, 0.9994], ["Se", 0.9095, 0.7981, 0.1132], ["Mo", 0.4112, 0.4655, 0.0562], ["Se", 0.0752, 0.1323, 0.9999], ["Se", 0.0771, 0.1324, 0.1132], ["Mo", 0.5768, 0.7988, 0.0561], ["Se", 0.2439, 0.4644, 0.0002], ["Se", 0.2436, 0.4667, 0.1122], ["Mo", 0.578, 0.2993, 0.0552], ["Se", 0.2422, 0.9655, 0.9995], ["Se", 0.2434, 0.9663, 0.1127], ["Mo", 0.7439, 0.6324, 0.0559], ["Se", 0.4098, 0.2988, 0.9988], ["Se", 0.4125, 0.2982, 0.1116], ["Mo", 0.9103, 0.9654, 0.0569], ["Se", 0.5774, 0.6324, 0.9992], ["Se", 0.5774, 0.6324, 0.1128], ["Mo", 0.7431, 0.1321, 0.0563], ["Se", 0.4097, 0.7985, 0.9994], ["Se", 0.41, 0.7995, 0.1126], ["Mo", 0.9093, 0.4655, 0.0561], ["Se", 0.577, 0.1314, 0.999], ["Se", 0.5764, 0.1327, 0.1124], ["Mo", 0.076, 0.7989, 0.0566], ["Se", 0.7445, 0.4672, 0.9984], ["Se", 0.7427, 0.4652, 0.1124], ["Mo", 0.076, 0.2986, 0.0567], ["Se", 0.7446, 0.9658, 1.0], ["Se", 0.7428, 0.9656, 0.113], ["O", 0.0569, 0.8546, 0.8907], ["Si", 0.2968, 0.1324, 0.546], ["O", 0.4833, 0.9599, 0.468], ["O", 0.9103, 0.8241, 0.577], ["O", 0.1258, 0.1235, 0.4293], ["O", 0.1904, 0.7791, 0.3103], ["O", 0.6999, 0.5123, 0.7852], ["O", 0.9032, 0.737, 0.8192], ["O", 0.1441, 0.5353, 0.4856], ["O", 0.1705, 0.5276, 0.9069], ["O", 0.3053, 0.6307, 0.6956], ["O", 0.9065, 0.1911, 0.298], ["O", 0.3086, 0.51, 0.5537], ["O", 0.1798, 0.3584, 0.3663], ["Si", 0.0005, 0.976, 0.6798], ["Si", 0.4608, 0.0038, 0.6833], ["O", 0.3967, 0.9216, 0.636], ["O", 0.1087, 0.116, 0.6553], ["O", 0.0635, 0.3413, 0.2235], ["O", 0.1233, 0.4566, 0.8206], ["Si", 0.6951, 0.2693, 0.6632], ["O", 0.4965, 0.3159, 0.7425], ["Si", 0.704, 0.8635, 0.8631], ["Si", 0.0704, 0.1218, 0.7655], ["Sn", 0.0862, 0.9426, 0.4474], ["O", 0.386, 0.0879, 0.6969], ["Si", 0.29, 0.5583, 0.5019], ["O", 0.9831, 0.8322, 0.6607], ["O", 0.1057, 0.5822, 0.3997], ["O", 0.1534, 0.1382, 0.8114], ["O", 0.3523, 0.2962, 0.6706], ["O", 0.9283, 0.1099, 0.7776], ["O", 0.8651, 0.2711, 0.8152], ["O", 0.7919, 0.6069, 0.4045], ["Si", 0.9792, 0.4221, 0.7999], ["Si", 0.9794, 0.9368, 0.5375], ["Si", 0.8543, 0.8118, 0.6291], ["Si", 0.2989, 0.8998, 0.5938], ["Si", 0.0311, 0.9959, 0.2728], ["O", 0.7762, 0.2825, 0.6168], ["O", 0.093, 0.1273, 0.2403], ["O", 0.9237, 0.5184, 0.818], ["O", 0.2099, 0.5896, 0.6139], ["Si", 0.6372, 0.1987, 0.3896], ["O", 0.3499, 0.6012, 0.3399], ["O", 0.7949, 0.3769, 0.6994], ["Si", 0.0376, 0.4876, 0.4429], ["Sn", 0.2443, 0.6902, 0.3547], ["Si", 0.3585, 0.4105, 0.5321], ["O", 0.4797, 0.1073, 0.4004], ["O", 0.9426, 0.0509, 0.552], ["Si", 0.7587, 0.4684, 0.4292], ["Sn", 0.8012, 0.0801, 0.5293], ["O", 0.0843, 0.0509, 0.3242], ["Si", 0.5674, 0.4742, 0.7565], ["O", 0.7365, 0.0078, 0.8408], ["O", 0.5696, 0.7648, 0.6948], ["O", 0.6968, 0.3584, 0.3878], ["O", 0.0733, 0.8834, 0.2624], ["O", 0.1754, 0.1129, 0.9009], ["O", 0.443, 0.2015, 0.5182], ["Si", 0.783, 0.0996, 0.3315], ["O", 0.6025, 0.8338, 0.9058], ["O", 0.017, 0.5778, 0.6648], ["O", 0.0126, 0.6303, 0.2451], ["Si", 0.7385, 0.8314, 0.3035], ["O", 0.148, 0.0182, 0.5229], ["Si", 0.4513, 0.2507, 0.6924], ["Si", 0.1721, 0.2903, 0.2349], ["Si", 0.1388, 0.1884, 0.8629], ["O", 0.2732, 0.2596, 0.5537], ["Si", 0.2863, 0.543, 0.6499], ["O", 0.8545, 0.2693, 0.5354], ["O", 0.3639, 0.8773, 0.548], ["O", 0.8433, 0.8709, 0.8768], ["O", 0.9196, 0.6213, 0.7396], ["Si", 0.4771, 0.6388, 0.8101], ["O", 0.4686, 0.5065, 0.7866], ["O", 0.0075, 0.4489, 0.7451], ["O", 0.3713, 0.845, 0.3901], ["O", 0.7211, 0.1763, 0.4301], ["O", 0.3757, 0.6001, 0.8529], ["Si", 0.468, 0.8711, 0.5126], ["O", 0.9617, 0.5116, 0.5783], ["O", 0.6216, 0.112, 0.6785], ["O", 0.4042, 0.7151, 0.4961], ["O", 0.2379, 0.3488, 0.8706], ["O", 0.6973, 0.9427, 0.3207], ["Si", 0.0813, 0.6116, 0.6144], ["O", 0.9913, 0.3292, 0.4333], ["O", 0.9303, 0.8604, 0.4888], ["Si", 0.8747, 0.7251, 0.3674], ["O", 0.2517, 0.37, 0.2818], ["O", 0.1219, 0.5006, 0.3049], ["O", 0.4299, 0.7117, 0.7734], ["Si", 0.2228, 0.4801, 0.8631], ["O", 0.9264, 0.6806, 0.3223], ["O", 0.0283, 0.9889, 0.7337], ["O", 0.868, 0.9177, 0.2708], ["O", 0.325, 0.4453, 0.4798], ["O", 0.5157, 0.451, 0.5354], ["O", 0.2971, 0.6435, 0.2206], ["Sn", 0.0857, 0.1672, 0.3708], ["O", 0.9876, 0.1694, 0.8648], ["O", 0.856, 0.0755, 0.4665], ["Sn", 0.1083, 0.5303, 0.2372], ["O", 0.4376, 0.5684, 0.6384], ["Si", 0.2, 0.2622, 0.679], ["Si", 0.8265, 0.3656, 0.5698], ["O", 0.286, 0.3242, 0.1972], ["O", 0.5939, 0.5523, 0.7075], ["Si", 0.8948, 0.7586, 0.8757], ["Si", 0.9381, 0.5099, 0.7118], ["O", 0.8961, 0.4858, 0.4531], ["O", 0.8818, 0.1238, 0.3788], ["Si", 0.5761, 0.6423, 0.6689], ["O", 0.5741, 0.3022, 0.6555], ["O", 0.1617, 0.2502, 0.7324], ["Si", 0.8627, 0.1811, 0.4304], ["Si", 0.5771, 0.3581, 0.5177], ["O", 0.1855, 0.3824, 0.6564], ["Si", 0.8619, 0.6016, 0.7923], ["O", 0.4385, 0.8921, 0.7202], ["O", 0.3004, 0.0436, 0.588], ["Si", 0.2315, 0.4554, 0.3217], ["O", 0.7031, 0.6872, 0.6339], ["Si", 0.4368, 0.7507, 0.7211], ["O", 0.2544, 0.9421, 0.4472], ["Si", 0.3915, 0.9598, 0.4257], ["O", 0.7005, 0.3772, 0.5493], ["O", 0.6827, 0.1549, 0.3429], ["O", 0.6281, 0.7434, 0.8256], ["O", 0.6398, 0.4101, 0.4672], ["O", 0.8578, 0.9434, 0.6536], ["Si", 0.8756, 0.1378, 0.8258], ["O", 0.8172, 0.6283, 0.9044], ["O", 0.6169, 0.9336, 0.5362], ["Si", 0.05, 0.7431, 0.2853], ["O", 0.0062, 0.8437, 0.3917], ["O", 0.1474, 0.7704, 0.5993], ["O", 0.6179, 0.707, 0.2773], ["O", 0.7756, 0.7783, 0.3492], ["H", 0.3103, 0.7028, 0.1948], ["H", 0.3452, 0.4172, 0.1894], ["H", 0.9099, 0.209, 0.2657], ["H", 0.5958, 0.7177, 0.2466], ["H", 0.5147, 0.7547, 0.9031], ["H", 0.0898, 0.8047, 0.9072], ["H", 0.1341, 0.0136, 0.898], ["H", 0.0839, 0.5219, 0.9047]]}, "definitions": "The barrier for holes is the channel's valence edge less the insulator's, and that for electrons is the insulator's conduction edge less the channel's. By our own rule, the glass's valence edge passes over one filled level for every 20 anions, which in oxides usually puts it 0.2 to 0.7 eV under the highest, and with nitrogen can put it further. Its conduction edge passes over up to as many empty levels that are spread over fewer than ten atoms.", "notes_on_the_results": {"why_null": "Most of this design's stacks have no gap, so charge can cross their interfaces and pin the line-up. The mean barriers are left null, as are those of each stack with no gap."}, "run_times": ["r²SCAN and HSE06 on the channel in our DFT code, 2 runs (3 to 12 atoms): 10 to 58 s each on 16 vCPUs (AMD EPYC).", "melt, quench and vibrations of the glass with PET-MAD, 6 runs (117 atoms): 1,488 to 1,783 s each on 4 vCPUs (Intel Xeon).", "r²SCAN relaxation of the glass in our DFT code, 6 runs (117 atoms): 205 to 580 s each on 16 vCPUs (AMD EPYC, Intel Xeon).", "levels of the glass in our DFT code, once with HSE06 and twice with dielectric-dependent PBE0, 6 runs (117 atoms): 222 to 464 s each on 16 vCPUs (AMD EPYC).", "melt and quench of the film with PET-MAD, 16 runs (150 atoms): 1,483 to 2,950 s each on 4 vCPUs (AMD EPYC, Intel Xeon).", "relaxation of the sheet on the film with PET-MAD and D3, 16 runs (186 atoms): 388 to 868 s each on 4 vCPUs (AMD EPYC, Intel Xeon).", "r²SCAN+rVV10 relaxation of the stack in our DFT code, 16 runs (186 atoms): 90 to 1,015 s each on 16 vCPUs (AMD EPYC, Intel Xeon)."]}